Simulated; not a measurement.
{"formula": "NaBiCoCl6", "space_group": "P-31c", "property": "effective masses", "method": {"name": "r²SCAN+U+rVV10 without spin–orbit coupling or phonons, as the bare bands' conductivity masses, averaged over each edge's carriers at 300 K", "program": "The DFT code and BoltzTraP2 26.3.1"}, "notes": ["A carrier's mass is the harmonic mean over directions.", "The distance to the next band is the least at one k-point, among the states within 0.1 eV of the edge.", "Spin–orbit coupling on its heavy atoms can change the masses markedly.", "The moments are held in their order, which a real crystal may have lost at 300 K. Another order, even of nearly the same energy, can halve or double a heavy mass.", "Values are capped at 50 mₑ. A heavier mass is only rough, and the interpolation's noise can make it far too light.", "These masses can depend strongly on the U, and with the same U two codes differed by a quarter in one of our tests. Real carriers in such a crystal may hop as small polarons, which are left out.", "Coordinates of k are in the reciprocal axes of the conventional cell.", "The remaining notes are on the crystal's structure and ground state.", "In our tests on five chlorides and bromides, the gap in r²SCAN with a U was up to 1.5 eV too narrow.", "With spin–orbit coupling a gap in r²SCAN+U+rVV10 is usually too narrow, so it needn't be nearer the real one than the gap without.", "r²SCAN+U+rVV10 can choose the wrong magnetic order, or give one to a crystal that really has none."], "caution": "Some of these results are doubtful; see the notes after them.", "structure": {"cell": {"a": 6.632, "c": 11.88}, "sites": [["Na", "2b", 0, 0, 0], ["Bi", "2c", "1/3", "2/3", 0.25], ["Co", "2d", "2/3", "1/3", 0.25], ["Cl", "12i", 0.0297, 0.366, 0.6296]], "relaxed_in": "r²SCAN+U+rVV10 (U = 2.3 eV on Co)", "starting_structure": "a calculated one from the Alexandria database"}, "values": {"electron_mass_mₑ": "over 50", "electron_masses_by_direction_mₑ": {"in the ab plane": "over 50", "along c": "over 50"}, "electron_density_of_states_mass_mₑ": 21, "effective_density_of_conduction_states_at_300_K_per_cm3": 2.5e+21, "conduction_bottom_at": "near k = (0.33, 0.33, 0.08)", "distance_to_the_next_conduction_band_of_its_spin_eV": 0.62, "hole_mass_mₑ": 9.1, "hole_masses_by_direction_mₑ": {"in the ab plane": 8.6, "along c": 10}, "hole_density_of_states_mass_mₑ": 11, "effective_density_of_valence_states_at_300_K_per_cm3": 9.7e+20, "valence_top_at": "M", "distance_to_the_next_valence_band_of_its_spin_eV": 0.09}, "ground_state": {"method": "r²SCAN+U+rVV10", "program": "dft", "energy_above_hull_meV_per_atom": 13, "magnetic_order": "antiferromagnetic", "kind_of_order_is_decided_in_this_method": false}, "notes_on_the_results": {"notes": ["The conduction band comes within 0.02 eV of its bottom at M too.", "Electrons, whose edge lies at a point near k = (0.33, 0.33, 0.08): 65 mₑ in the ab plane and 4800 along c, with a harmonic mean of 96. Their band comes within 0.02 eV of that edge at M, where the gap counts as direct. Their density-of-states mass, with all bands and valleys, is 21.5 mₑ. At the edge's own wavevector, the next band of its spin lies 0.65 eV higher. Among the states within 0.1 eV of the edge, that vertical distance falls to about 0.62 eV.", "The remaining notes are on the crystal's structure and ground state.", "The magnetic order is undecided, since the lowest states are too close to rank with confidence."], "on_the_method": {"known_error": "We have no test on magnets or on bands as narrow as its electrons' and holes', whose masses depend strongly on the functional and the U, and whose real carriers often hop as small polarons."}}, "run_times": {"this_property": ["r²SCAN+U+rVV10 single point with band energies, 5 runs (18 atoms, 144 k-points, spin-polarised): from 33 s (bands at 24 k-points) to 4.0 min (bands at 320 k-points) on 16 vCPUs (Intel Xeon), summing to 10 min.", "BoltzTraP2, band interpolation and Boltzmann transport (18 atoms, 10 bands, 115 irreducible k-points): 6 s on 4 vCPUs (Intel Xeon).", "Together these used 2.7 vCPU-hours."]}}